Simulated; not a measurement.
{"material": "amorphous SiO₂/largely crystalline HfO₂ with an oxide layer of 50% Li and 50% Ti", "family": "dipole layers between amorphous silica and largely crystalline hafnia", "design": {"dopant": "Li", "codopant": "Ti", "share": 50}, "added_cations_1e14_per_cm2": {"Li": 3.63, "Ti": 3.63}, "method": "Learned potentials made this structure. NEP89 quenched the two films, and PET-MAD relaxed them, and then, with every mass set to 25 u, melted the middle of the stack at 5000 K, held it at 3200 K for 4.5 ps, cooled it to 1400 K in 9 ps and then to 100 K, and relaxed it. r²SCAN at 500 eV (PAW, Γ point, dipole correction) then relaxed it for up to 12 steps, towards 0.12 eV/Å. Atoms tagged 0 stayed where the potentials put them, and those tagged 2 moved as one body. The undoped stacks' and crystalline oxides' values were calculated beforehand in the DFT code, with the same PAW files. A threshold shift is the vacuum step of a blank, which is the same stack with a layer of HfO₂, less this stack's.", "check_against_measurements": "This method missed its check: for six elements, differences between mean shifts were 0.32 V off, where 0.25 was allowed and predicting no change gives 0.44. That supports a large change's direction, and not its size. The other quantities are unchecked. No measured shift was compared for Li. Measured with Ti alone, in other stacks: about +0.25 V for 1 nm of its oxide (Maeng et al., Applied Physics Letters 96, 082905, 2010).", "limits": "There is no silicon channel, gate metal or fixed charge, and the layer was put at the interface by hand. The potentials have no explicit long-range electrostatics. PET-MAD's energies favour large dipoles more than r²SCAN's do, so it probably exaggerates differences between layers. The slab's free faces can set its gap. The melt's height is fixed by an assumed volume for each oxide, which the added thickness mostly repeats.", "note": "This is one small glass. Its step scatters from glass to glass by 0.6 to 1.2 V, depending on the layer, so only the mean of many is a prediction. A state's shares are as the DFT code divides it among the atoms, and another division would give other shares.", "zero_of_the_shifts": "The blank only adds HfO₂ to HfO₂, which should shift nothing, yet its vacuum step lies 0.26 ± 0.05 V from that of the stack with no layer, for an unknown cause. So the zero of these shifts is unsure by about that much, and those from the blank were mostly more negative than the measured ones.", "threshold_shift_of_all_cells_V": {"mean": -0.652, "standard_error": 0.075, "cells": 128, "mean_from_the_stack_with_no_layer": -0.387}, "r2SCAN": {"vacuum_step_hafnia_less_silica_eV": -0.665, "slab_gap_eV": 3.268, "highest_filled_state_shares": {"O": 0.95, "Si": 0.0, "Hf": 0.04, "Ti": 0.0, "Li": 0.01}, "lowest_empty_state_shares": {"O": 0.21, "Si": 0.01, "Hf": 0.03, "Ti": 0.75, "Li": 0.0}, "threshold_shift_V": -1.037, "largest_force_left_eV_per_angstrom": 0.089, "dopants": {"Li": {"effective_coordination_number": 3.25, "oxygen_bond_angstrom": 2.085, "share_of_its_oxygens_on_Si": 0.54, "share_of_its_oxygens_on_Hf": 0.54}, "Ti": {"effective_coordination_number": 4.27, "oxygen_bond_angstrom": 1.872, "share_of_its_oxygens_on_Si": 0.33, "share_of_its_oxygens_on_Hf": 0.67}}, "Si_O_Si_bridges": 43, "oxygens_on_one_Si": 11, "O_O_bonds": 0}, "structure_from_the_learned_potentials": {"cell_angstrom": [10.5, 10.5, 28.0], "elements": "O O O O O Si Si Si Si O Si Si O O O O O O O O Si Si O O Si Si O O O O Si O O Si Si O O Si O O Si Si Si Si O Si O O O O O O Si Si O O O Si O O O O O Si O O O O O Si O O Hf O Hf Hf Hf Hf O O O O O O O O O O O Hf O O O O O O O O O O O O O O Hf Hf Hf O O O O O Hf Hf Hf O O O O O Hf Hf Hf Hf Hf Hf O Hf O Hf Hf O O O O O Hf Hf O O Hf O O O O O O O Ti Li O Ti O Li Ti O Li O Ti Li O O", "tags": "011010011110010011100101011000111100001111111011100001110000000000111001221111211121211221222121121212211212212121211212122122221122111121222112111111111111111111", "positions_angstrom": [[1.5, 6.109, 8.501], [0.221, 1.741, 11.597], [0.01, 8.578, 12.374], [9.453, 1.032, 5.174], [8.271, 7.764, 11.066], [4.208, 8.184, 6.179], [9.647, 2.476, 5.969], [9.009, 5.61, 13.201], [9.858, 7.547, 11.366], [4.032, 9.337, 10.592], [8.09, 4.276, 9.398], [3.072, 6.487, 8.367], [7.533, 4.379, 7.87], [2.704, 2.589, 12.008], [8.498, 3.562, 5.555], [2.8, 2.696, 7.493], [2.138, 1.289, 9.782], [3.949, 2.582, 14.419], [5.699, 7.352, 11.313], [9.347, 2.106, 7.532], [7.524, 4.675, 6.284], [2.709, 3.176, 13.534], [7.769, 8.031, 7.612], [2.264, 2.204, 16.763], [6.704, 9.218, 7.642], [10.469, 6.492, 8.757], [7.448, 5.959, 12.72], [3.265, 4.152, 5.409], [8.193, 6.123, 5.899], [9.105, 8.671, 5.372], [1.824, 1.374, 11.408], [6.012, 3.318, 12.113], [9.395, 0.589, 9.645], [6.638, 2.221, 11.086], [9.963, 10.041, 5.685], [0.976, 9.902, 5.166], [5.645, 8.907, 6.457], [2.952, 1.328, 8.357], [5.726, 0.872, 10.89], [2.404, 10.255, 15.328], [7.121, 6.623, 11.246], [4.165, 7.756, 11.023], [9.363, 1.867, 10.713], [5.239, 1.922, 15.226], [9.389, 5.437, 9.096], [2.338, 2.895, 5.936], [8.092, 1.67, 11.706], [3.601, 6.784, 9.858], [9.336, 3.312, 10.042], [3.351, 7.867, 7.532], [0.69, 3.065, 5.804], [9.98, 10.101, 7.307], [4.397, 5.188, 6.047], [5.071, 10.34, 9.839], [6.017, 9.25, 9.098], [2.797, 4.792, 13.464], [5.934, 4.643, 5.844], [2.359, 10.478, 5.781], [3.961, 5.355, 7.615], [3.424, 9.337, 5.359], [2.252, 0.192, 7.413], [2.692, 1.472, 5.186], [4.458, 0.77, 8.621], [8.807, 7.499, 6.506], [10.143, 7.243, 7.369], [4.354, 6.725, 5.432], [0.096, 7.702, 9.894], [6.968, 2.931, 9.698], [7.195, 5.392, 10.246], [9.003, 0.622, 8.089], [7.481, 0.161, 7.659], [9.992, 6.015, 11.966], [3.913, 5.029, 22.405], [5.063, 3.278, 22.83], [1.928, 6.718, 16.626], [5.44, 6.396, 16.21], [1.301, 9.348, 13.665], [5.759, 1.64, 18.362], [10.313, 3.288, 22.834], [1.364, 10.464, 19.175], [0.99, 6.835, 19.186], [9.137, 3.6, 18.506], [2.621, 3.286, 22.781], [8.734, 4.052, 13.57], [5.384, 5.029, 21.016], [1.156, 3.126, 19.225], [1.845, 7.387, 14.609], [5.382, 8.531, 21.014], [10.31, 10.287, 22.829], [7.337, 8.661, 18.518], [7.868, 10.285, 22.78], [7.91, 8.535, 20.822], [5.384, 1.532, 21.011], [4.056, 0.41, 18.006], [2.618, 10.282, 22.777], [0.02, 0.079, 14.49], [8.116, 8.45, 16.677], [2.662, 1.538, 20.822], [1.328, 2.574, 14.24], [2.66, 8.536, 20.817], [0.326, 5.43, 16.641], [5.06, 10.281, 22.827], [5.058, 6.779, 22.829], [5.177, 0.329, 15.412], [4.131, 9.445, 16.442], [1.248, 10.288, 21.304], [9.123, 6.769, 16.374], [7.911, 5.034, 20.825], [10.309, 6.784, 22.83], [6.422, 10.296, 19.196], [7.866, 6.788, 22.78], [3.329, 7.511, 12.386], [6.502, 3.282, 21.304], [9.215, 1.465, 18.506], [1.252, 3.288, 21.306], [10.38, 1.122, 16.937], [0.198, 8.104, 16.727], [7.913, 1.537, 20.823], [6.764, 6.846, 19.258], [7.87, 3.285, 22.781], [0.257, 4.895, 18.577], [3.911, 8.53, 22.403], [9.161, 8.534, 22.408], [7.443, 5.029, 18.577], [6.498, 6.781, 21.305], [9.164, 5.034, 22.409], [2.617, 6.786, 22.773], [3.916, 1.531, 22.405], [5.162, 5.34, 18.001], [2.496, 1.583, 18.629], [6.499, 10.283, 21.304], [0.133, 8.536, 21.018], [3.989, 2.97, 19.02], [7.36, 5.655, 16.605], [9.13, 6.217, 18.43], [6.553, 3.305, 19.243], [9.165, 1.537, 22.409], [0.569, 8.73, 18.582], [0.134, 1.54, 21.018], [2.662, 5.031, 20.82], [1.247, 6.785, 21.301], [2.062, 0.031, 12.254], [9.27, 9.755, 18.721], [0.132, 5.035, 21.016], [3.495, 5.689, 15.85], [9.338, 6.548, 14.44], [2.607, 8.38, 17.494], [5.574, 8.247, 17.283], [3.85, 4.756, 19.109], [9.943, 2.434, 13.455], [5.649, 5.235, 14.478], [6.723, 4.04, 13.629], [7.596, 1.378, 17.546], [9.335, 9.98, 16.036], [3.348, 6.521, 13.975], [5.183, 2.623, 16.687], [3.516, 3.672, 16.329], [4.46, 7.818, 15.014], [1.232, 1.215, 15.589], [0.649, 9.303, 8.769], [2.463, 5.155, 18.08], [6.605, 2.47, 14.541]]}, "structure_after_r2SCAN": {"cell_angstrom": [10.5, 10.5, 28.0], "elements": "O O O O O Si Si Si Si O Si Si O O O O O O O O Si Si O O Si Si O O O O Si O O Si Si O O Si O O Si Si Si Si O Si O O O O O O Si Si O O O Si O O O O O Si O O O O O Si O O Hf O Hf Hf Hf Hf O O O O O O O O O O O Hf O O O O O O O O O O O O O O Hf Hf Hf O O O O O Hf Hf Hf O O O O O Hf Hf Hf Hf Hf Hf O Hf O Hf Hf O O O O O Hf Hf O O Hf O O O O O O O Ti Li O Ti O Li Ti O Li O Ti Li O O", "tags": "011010011110010011100101011000111100001111111011100001110000000000111001221111211121211221222121121212211212212121211212122122221122111121222112111111111111111111", "positions_angstrom": [[1.5, 6.109, 8.501], [0.217, 1.759, 11.59], [0.01, 8.586, 12.377], [9.453, 1.032, 5.174], [8.258, 7.791, 11.071], [4.208, 8.184, 6.179], [9.647, 2.476, 5.969], [8.965, 5.638, 13.222], [9.843, 7.56, 11.374], [4.022, 9.342, 10.586], [8.081, 4.287, 9.404], [3.072, 6.487, 8.367], [7.533, 4.379, 7.87], [2.687, 2.611, 12.03], [8.498, 3.562, 5.555], [2.8, 2.696, 7.493], [2.144, 1.298, 9.788], [3.918, 2.602, 14.442], [5.682, 7.362, 11.297], [9.347, 2.106, 7.532], [7.524, 4.675, 6.284], [2.678, 3.194, 13.558], [7.769, 8.031, 7.612], [2.212, 2.201, 16.787], [6.704, 9.218, 7.642], [10.468, 6.492, 8.761], [7.413, 5.992, 12.734], [3.265, 4.152, 5.409], [8.193, 6.123, 5.899], [9.105, 8.671, 5.372], [1.82, 1.392, 11.414], [5.996, 3.311, 12.133], [9.39, 0.593, 9.645], [6.628, 2.229, 11.095], [9.963, 10.041, 5.685], [0.976, 9.902, 5.166], [5.645, 8.907, 6.457], [2.952, 1.328, 8.357], [5.728, 0.874, 10.883], [2.36, 10.265, 15.346], [7.109, 6.646, 11.252], [4.147, 7.765, 11.028], [9.356, 1.871, 10.714], [5.199, 1.945, 15.263], [9.392, 5.433, 9.089], [2.338, 2.895, 5.936], [8.085, 1.679, 11.705], [3.584, 6.791, 9.863], [9.321, 3.313, 10.038], [3.351, 7.867, 7.532], [0.69, 3.065, 5.804], [9.98, 10.101, 7.307], [4.397, 5.188, 6.047], [5.068, 10.339, 9.839], [6.014, 9.249, 9.096], [2.755, 4.811, 13.498], [5.934, 4.643, 5.844], [2.359, 10.478, 5.781], [3.961, 5.355, 7.615], [3.424, 9.337, 5.359], [2.252, 0.192, 7.413], [2.692, 1.472, 5.186], [4.458, 0.77, 8.621], [8.807, 7.499, 6.506], [10.143, 7.243, 7.369], [4.354, 6.725, 5.432], [0.086, 7.699, 9.902], [6.951, 2.955, 9.714], [7.204, 5.416, 10.251], [9.003, 0.622, 8.089], [7.481, 0.161, 7.659], [9.953, 6.031, 11.986], [3.845, 5.031, 22.435], [4.995, 3.28, 22.86], [1.866, 6.727, 16.663], [5.384, 6.408, 16.232], [1.284, 9.374, 13.676], [5.706, 1.639, 18.393], [10.245, 3.29, 22.864], [1.295, 10.48, 19.199], [0.938, 6.834, 19.203], [9.076, 3.593, 18.528], [2.553, 3.288, 22.811], [8.699, 4.076, 13.578], [5.316, 5.031, 21.046], [1.089, 3.119, 19.252], [1.793, 7.413, 14.632], [5.314, 8.533, 21.044], [10.242, 10.289, 22.859], [7.267, 8.658, 18.552], [7.8, 10.287, 22.81], [7.842, 8.537, 20.852], [5.316, 1.534, 21.041], [3.999, 0.416, 18.033], [2.55, 10.284, 22.807], [-0.008, 0.085, 14.486], [8.052, 8.441, 16.713], [2.594, 1.54, 20.852], [1.296, 2.592, 14.255], [2.592, 8.538, 20.847], [0.266, 5.436, 16.671], [4.992, 10.283, 22.856], [4.99, 6.781, 22.859], [5.133, 0.35, 15.452], [4.079, 9.465, 16.478], [1.18, 10.289, 21.334], [9.056, 6.762, 16.414], [7.843, 5.035, 20.854], [10.241, 6.786, 22.86], [6.356, 10.29, 19.227], [7.798, 6.79, 22.81], [3.317, 7.531, 12.397], [6.434, 3.284, 21.334], [9.161, 1.46, 18.528], [1.184, 3.29, 21.336], [10.328, 1.105, 16.961], [0.134, 8.087, 16.773], [7.845, 1.539, 20.853], [6.692, 6.841, 19.285], [7.802, 3.287, 22.811], [0.195, 4.891, 18.602], [3.843, 8.532, 22.432], [9.093, 8.536, 22.438], [7.38, 5.023, 18.606], [6.43, 6.783, 21.335], [9.096, 5.036, 22.438], [2.549, 6.788, 22.803], [3.848, 1.533, 22.435], [5.092, 5.33, 18.015], [2.43, 1.587, 18.658], [6.431, 10.285, 21.334], [0.064, 8.538, 21.048], [3.923, 2.972, 19.074], [7.298, 5.653, 16.641], [9.067, 6.206, 18.465], [6.482, 3.306, 19.273], [9.097, 1.538, 22.439], [0.512, 8.735, 18.615], [0.066, 1.542, 21.048], [2.594, 5.033, 20.85], [1.179, 6.787, 21.331], [2.053, 0.048, 12.262], [9.209, 9.753, 18.757], [0.064, 5.037, 21.046], [3.446, 5.719, 15.874], [9.286, 6.561, 14.473], [2.543, 8.405, 17.5], [5.517, 8.257, 17.304], [3.792, 4.754, 19.136], [9.936, 2.493, 13.456], [5.625, 5.246, 14.498], [6.69, 4.046, 13.654], [7.54, 1.377, 17.576], [9.26, 9.968, 16.038], [3.29, 6.554, 14.001], [5.126, 2.638, 16.727], [3.444, 3.688, 16.371], [4.408, 7.829, 15.027], [1.175, 1.221, 15.611], [0.653, 9.31, 8.78], [2.404, 5.14, 18.095], [6.57, 2.491, 14.584]]}, "run_times": ["melt and quench of 2 cells with the learned potential PET-MAD, 64 runs (162 atoms): 2,114 to 5,623 s each on 4 vCPUs (AMD EPYC, Intel Xeon).", "r²SCAN relaxation, 128 runs (162 atoms): 72 to 1,006 s each on 16 vCPUs (AMD EPYC, Intel Xeon).", "HSE06 single point, 4 runs (162 atoms): 407 to 1,090 s each on 16 vCPUs (AMD EPYC, Intel Xeon)."]}